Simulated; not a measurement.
{"formula": "La6SnP4", "space_group": "Cmcm", "property": "surface energy and work function", "of": {"face": "(1 0 0)", "termination": "La6SnP4, with La6SnP4 at 2.15 Å beneath it as cut"}, "method": {"name": "r²SCAN+rVV10 on a slab", "program": "dft", "known_error": "In our r²SCAN tests on four faces of Fe and Ni, work functions were 0.25 to 1.0 eV too low, and Fe's mean surface energy matched measurement; other magnets' are untested."}, "notes": ["The slab was started in the crystal's magnetic order, and no other was tried at the face.", "The surface stress is rough: in our test on one face of a metal, it went from 0.8 to 1.9 N/m with the mesh and the thickness.", "The cut breaks 10.4 La–P (2.96 to 3.04 Å) and 3.9 La–Sn (3.24 to 3.38 Å) bonds per nm², for the two new faces together.", "The slab is bare and stoichiometric. A learned potential (PET-OMat) chose its cut and starting positions, from which r²SCAN+rVV10 relaxed it. A reconstruction may have been missed, and no other thickness was tried.", "The values leave out spin–orbit coupling.", "The remaining notes are on the crystal's structure and ground state.", "r²SCAN+rVV10 can give a metal moments that are too large, or that the real one lacks, and can choose the wrong order."], "caution": "The crystal's structure or ground state is in some doubt; see the notes after the results.", "structure": {"cell": {"a": 4.307, "b": 14.048, "c": 21.86}, "sites": [["La", "4a", 0, 0, 0], ["La", "4c", 0, 0.1648, 0.25], ["La", "8f", 0, 0.2737, 0.5818], ["La", "8f", 0, 0.4572, 0.1595], ["Sn", "4c", 0, 0.8371, 0.25], ["P", "8f", 0, 0.0908, 0.1245], ["P", "8f", 0, 0.3621, 0.0416]], "relaxed_in": "r²SCAN+rVV10", "starting_structure": "a calculated one from the Alexandria database", "slab": {"atoms": 110, "thickness_A": 10.8, "surface_cell": {"a": 14.05, "b": 21.86, "gamma": 90.0}}}, "values": {"surface_energy_J_per_m2": 1.3, "work_function_eV": 2.83, "tensile_surface_stress_averaged_over_directions_N_per_m": 0.4, "outer_atoms_move_out_from_slab_middle_A": {"La": {"least": -0.27, "greatest": 0.09}, "P": -0.11, "Sn": -0.34}}, "ground_state": {"method": "r²SCAN+rVV10", "program": "dft", "energy_above_hull_meV_per_atom": 2, "magnetic_order": "ferromagnetic", "kind_of_order_is_decided_in_this_method": false}, "notes_on_the_results": {"notes": ["The remaining notes are on the crystal's structure and ground state.", "The magnetic order is undecided, since a rougher run with opposed spins, which are slight within the atomic spheres, ended near or below parallel spins and wasn't followed up."]}, "run_times": {"this_property": ["The learned potential PET-OMat, first guess at the structure, which DFT may not use (22 atoms): 12 s on 4 vCPUs (AMD EPYC).", "The learned potential PET-OMat, screening and relaxations of candidate slabs, 5 runs: from 9 s (at most 96 atoms) to 4.4 min (at most 96 atoms, 13 faces) on 16 vCPUs, summing to 7.7 min.", "r²SCAN+rVV10 relaxation in a fixed cell, 4 runs (spin-polarised, cell with vacuum): from 3.0 min (22 atoms, 45 k-points, 5 steps) to 16 min (44 atoms, 18 k-points, 8 steps) on 16 vCPUs (AMD EPYC), summing to 28 min.", "r²SCAN+rVV10 relaxation in a fixed cell (110 atoms, 6 k-points, spin-polarised, cell with vacuum, 6 steps): 4.2 min on 32 vCPUs (AMD EPYC).", "r²SCAN+rVV10 single point, 9 runs (spin-polarised): from 96 s (22 atoms, 312 k-points) to 7.4 min (22 atoms, 372 k-points) on 16 vCPUs, summing to 44 min.", "Together these used 24 vCPU-hours.", "These runs were for 5 cuts of its faces together."]}}